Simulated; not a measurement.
{"material": "amorphous Ga₀.₉Si₀.₁O₁.₅₅ on monolayer MoS₂", "family": "amorphous insulators on monolayer channels", "design": {"channel": "MoS2", "host": "Ga", "guest": "Si", "share": 0.1, "nitrogen": 0}, "what": "one periodic stack of amorphous Ga₀.₉Si₀.₁O₁.₅₅ and monolayer MoS₂, with two interfaces", "formula": "Ga48Mo12H8O86S24Si5", "method": "A stack is periodic, with one perfect trigonal prismatic sheet of 12 formula units between the two faces of a film of the insulator. The film was melted and quenched alone by the learned potential PET-MAD, with every mass set to 25 u, and four hydrogens on each face, which extra anions balance (two H₂O in an oxide). Restraints kept it within 21 Å, the anions apart, and each hydrogen on an anion near its face. That potential, with D3's dispersion, laid the sheet on the film and set the stack's height. Then r²SCAN+rVV10 relaxed its atoms for up to about eight steps at Γ, and r²SCAN at one other k-point lined up the sheet and the film's middle by the potentials at their atoms. The insulator's edges are medians over 6 cells of the glass alone, which PET-MAD quenched and r²SCAN relaxed. They are from PBE0 with 1/ε∞ of exact exchange, in one snapshot of PET-MAD's zero-point and 300 K vibrations. The sheet is cut from the 2H crystal, as r²SCAN+rVV10 relaxes that. Its edges are the free sheet's in HSE06, each moved as spin–orbit coupling moves r²SCAN's. The code is our DFT code, but for the crystal, the spin–orbit shifts and the glass's ε∞, which are VASP's.", "check_against_measurements": {"summary": "This method failed its check, against 20 barriers for holes by photoemission on MoS₂ and WS₂ of one or more layers. A change of insulator was 1.31 eV off (root mean square), where 0.5 was allowed and predicting no change gives 1.28. The values were 1.0 eV off, and the worst, one each of TiO₂ and ZnO, 2.5 eV. Three changes of channel on silica were 0.95 eV off, against 0.57. Six conduction edges by internal photoemission were from 0.4 eV too low to 1.4 eV too high. These figures are from before hydrogen was tethered to the anions in the melt. The channel's gap, which the barrier for electrons subtracts, is unchecked, as are the density, the permittivity and the bonds.", "properties": {}}, "caveats": ["The barriers rest on the dipoles of the film's faces, which the potential and the assumed amount of hydrogen set, and the standard errors leave that out. The potential feels no long-range field, and nothing keeps a film unpolarised. So a stack's barriers are for the film's middle, between faces whose own can differ by 2 eV. An insulator that is grown on a sheet may meet it quite differently, and its screening of the sheet's gap isn't included.", "A stack has a gap if r²SCAN gives it over 0.3 eV at its one k-point. The others are averaged in, and the mean is unsound if they are the majority.", "By our own rule, a cell is partly crystallised if its cations' strongest Bragg peak is over half a perfect crystal's. Glassy ones have 0.15 to 0.4 of it, and some lie between.", "The hybrid's gaps of these glasses can miss those of real films by about 2 eV either way. Silica's is 9.9 eV against a measured 8.9 (Afanas'ev and Stesmans, 2000).", "The quick quench leaves defects in some films, such as molecules of water, or silicon with under four anions."], "this_stack": {"electron_barrier_ev": -0.028, "hole_barrier_ev": 3.104, "r2scan_gap_at_one_k_point_ev": 1.686}, "mean_of_all_stacks": {"electron_barrier_ev": 0.382, "hole_barrier_ev": 2.694, "percent_with_a_gap": 100.0}, "partly_crystallised": false, "strongest_bragg_peak_of_the_cations": 0.23, "closest_pair_across_without_hydrogen": {"atoms": "S–O", "angstrom": 2.81}, "hydrogens_on_no_anion": 0, "oxygens_with_two_or_more_hydrogens": 2, "silicons_with_under_four_anions": 0, "quench_ps": 15.3, "structure_from_learned_potential": {"lattice_angstrom": [[11.0, 0.0, 0.0], [-5.5, 9.526, 0.0], [0.0, 0.0, 24.878]], "sites_fractional": [["Mo", 0.1691, 0.6601, 0.049], ["S", 0.8343, 0.3261, 0.987], ["S", 0.8355, 0.3275, 0.1121], ["Mo", 0.3349, 0.9923, 0.0493], ["S", 0.0014, 0.6605, 0.9871], ["S", 0.0023, 0.6605, 0.1117], ["Mo", 0.1676, 0.1595, 0.0487], ["S", 0.834, 0.827, 0.9872], ["S", 0.8342, 0.8266, 0.1124], ["Mo", 0.3356, 0.4931, 0.0494], ["S", 0.0, 0.1589, 0.9868], ["S", 0.0022, 0.1609, 0.112], ["Mo", 0.5021, 0.8261, 0.0498], ["S", 0.1687, 0.4929, 0.9866], ["S", 0.1681, 0.4938, 0.1114], ["Mo", 0.5029, 0.3259, 0.0489], ["S", 0.1671, 0.9922, 0.9874], ["S", 0.167, 0.9939, 0.1111], ["Mo", 0.6684, 0.6599, 0.0497], ["S", 0.3356, 0.327, 0.9866], ["S", 0.3361, 0.3247, 0.1109], ["Mo", 0.8342, 0.9929, 0.0499], ["S", 0.5026, 0.6604, 0.9871], ["S", 0.5016, 0.6592, 0.1123], ["Mo", 0.669, 0.1595, 0.05], ["S", 0.3367, 0.8263, 0.987], ["S", 0.3349, 0.8261, 0.1119], ["Mo", 0.8347, 0.493, 0.0495], ["S", 0.5035, 0.1587, 0.9873], ["S", 0.5016, 0.1596, 0.1119], ["Mo", 0.0001, 0.8265, 0.0495], ["S", 0.6693, 0.4942, 0.9869], ["S", 0.6684, 0.4929, 0.1119], ["Mo", 0.0011, 0.3265, 0.0492], ["S", 0.6684, 0.9929, 0.9875], ["S", 0.668, 0.993, 0.1125], ["O", 0.5027, 0.3724, 0.7675], ["Ga", 0.5924, 0.6182, 0.5999], ["Ga", 0.8571, 0.4855, 0.3779], ["O", 0.7323, 0.9636, 0.6821], ["O", 0.5792, 0.3118, 0.4585], ["O", 0.8983, 0.3585, 0.3494], ["O", 0.2292, 0.4535, 0.5748], ["Ga", 0.3459, 0.7209, 0.3259], ["Ga", 0.321, 0.4312, 0.3834], ["Ga", 0.3384, 0.9774, 0.5998], ["Si", 0.8027, 0.2076, 0.5475], ["O", 0.6977, 0.8162, 0.5881], ["Ga", 0.8302, 0.4646, 0.5084], ["O", 0.486, 0.9591, 0.6351], ["O", 0.9077, 0.8484, 0.7671], ["O", 0.0278, 0.2685, 0.2749], ["Ga", 0.3338, 0.1895, 0.7554], ["Ga", 0.4338, 0.9726, 0.7093], ["O", 0.9825, 0.8904, 0.5373], ["O", 0.9182, 0.2437, 0.5018], ["O", 0.4892, 0.5595, 0.5351], ["O", 0.9741, 0.9563, 0.6548], ["O", 0.7828, 0.981, 0.2759], ["O", 0.2983, 0.2056, 0.6824], ["Ga", 0.2054, 0.0933, 0.3892], ["Ga", 0.8979, 0.7551, 0.4834], ["O", 0.68, 0.4413, 0.3529], ["O", 0.0572, 0.2488, 0.6787], ["Ga", 0.9399, 0.2951, 0.4272], ["Ga", 0.6349, 0.0305, 0.3903], ["O", 0.3543, 0.2776, 0.3921], ["Ga", 0.4557, 0.7927, 0.7889], ["O", 0.3123, 0.0846, 0.318], ["O", 0.4893, 0.7168, 0.2835], ["O", 0.1625, 0.5807, 0.2968], ["O", 0.7591, 0.2792, 0.2517], ["Si", 0.116, 0.68, 0.5344], ["Ga", 0.4405, 0.541, 0.2543], ["O", 0.5188, 0.7897, 0.4938], ["Ga", 0.5454, 0.4667, 0.4808], ["Ga", 0.5035, 0.5403, 0.7564], ["O", 0.0213, 0.022, 0.3523], ["O", 0.583, 0.7308, 0.7804], ["O", 0.3084, 0.4164, 0.3076], ["O", 0.9841, 0.6674, 0.3617], ["O", 0.2743, 0.0287, 0.7938], ["O", 0.8838, 0.4281, 0.4441], ["Ga", 0.9556, 0.711, 0.7615], ["O", 0.4497, 0.8911, 0.3697], ["Ga", 0.9182, 0.4359, 0.8063], ["O", 0.4486, 0.6928, 0.6177], ["O", 0.2488, 0.6738, 0.5131], ["O", 0.158, 0.1922, 0.7724], ["O", 0.3742, 0.7745, 0.7204], ["O", 0.6762, 0.3943, 0.6778], ["O", 0.1208, 0.1115, 0.243], ["O", 0.8305, 0.0257, 0.7844], ["Si", 0.6567, 0.9492, 0.4983], ["Ga", 0.0002, 0.0316, 0.8003], ["Ga", 0.1489, 0.3439, 0.7452], ["O", 0.7332, 0.2742, 0.8137], ["O", 0.3888, 0.3043, 0.5125], ["Ga", 0.7183, 0.5467, 0.2871], ["O", 0.5366, 0.1299, 0.3623], ["O", 0.6882, 0.0363, 0.5578], ["O", 0.9922, 0.5225, 0.5589], ["O", 0.1012, 0.0896, 0.4528], ["O", 0.9572, 0.6874, 0.6863], ["Ga", 0.7303, 0.1203, 0.7801], ["O", 0.0681, 0.0014, 0.8612], ["O", 0.2653, 0.9683, 0.4054], ["O", 0.779, 0.6449, 0.6017], ["Si", 0.2199, 0.0098, 0.8561], ["O", 0.1151, 0.7144, 0.7761], ["Ga", 0.3749, 0.6391, 0.5438], ["Ga", 0.0747, 0.6897, 0.2944], ["O", 0.8222, 0.5199, 0.7744], ["O", 0.12, 0.3546, 0.3939], ["Ga", 0.8786, 0.8476, 0.5992], ["O", 0.3048, 0.4504, 0.2034], ["O", 0.3062, 0.0185, 0.5254], ["O", 0.7924, 0.9393, 0.4849], ["O", 0.472, 0.4321, 0.6241], ["O", 0.0392, 0.3834, 0.7845], ["O", 0.3694, 0.4825, 0.8249], ["O", 0.342, 0.618, 0.3862], ["O", 0.8899, 0.8228, 0.4187], ["Ga", 0.1541, 0.0549, 0.5193], ["O", 0.328, 0.49, 0.7203], ["Ga", 0.771, 0.5811, 0.6703], ["Ga", 0.125, 0.1286, 0.6516], ["O", 0.7166, 0.2922, 0.5421], ["O", 0.5006, 0.5411, 0.4236], ["Ga", 0.2027, 0.0014, 0.2585], ["O", 0.8851, 0.5553, 0.2622], ["Ga", 0.6068, 0.8953, 0.6236], ["Ga", 0.9083, 0.0035, 0.4254], ["Ga", 0.0635, 0.4292, 0.6019], ["Ga", 0.5089, 0.715, 0.4231], ["O", 0.7663, 0.7209, 0.316], ["O", 0.6542, 0.8544, 0.3835], ["Ga", 0.672, 0.8199, 0.3106], ["Ga", 0.13, 0.737, 0.6613], ["O", 0.6204, 0.05, 0.4632], ["O", 0.6634, 0.6524, 0.7022], ["O", 0.0171, 0.5466, 0.8674], ["Ga", 0.9441, 0.8133, 0.348], ["Ga", 0.1823, 0.7181, 0.8431], ["O", 0.8404, 0.1175, 0.3948], ["Ga", 0.7465, 0.8432, 0.7377], ["O", 0.3353, 0.6959, 0.8417], ["Ga", 0.0742, 0.4038, 0.3268], ["O", 0.0412, 0.8385, 0.2802], ["O", 0.7449, 0.5729, 0.4958], ["Ga", 0.4882, 0.2805, 0.6555], ["O", 0.491, 0.1648, 0.7193], ["Ga", 0.6606, 0.3327, 0.7508], ["O", 0.3331, 0.1552, 0.8879], ["O", 0.3017, 0.987, 0.2038], ["O", 0.2582, 0.9249, 0.6723], ["O", 0.1429, 0.5701, 0.6566], ["Ga", 0.5284, 0.2851, 0.3855], ["Ga", 0.9658, 0.0791, 0.2887], ["O", 0.5808, 0.5071, 0.2417], ["Ga", 0.1994, 0.3048, 0.2456], ["Ga", 0.3264, 0.624, 0.6768], ["Ga", 0.3275, 0.3558, 0.5721], ["O", 0.2759, 0.8415, 0.3064], ["Ga", 0.4796, 0.1959, 0.5189], ["O", 0.7767, 0.2257, 0.7176], ["O", 0.1734, 0.1704, 0.5793], ["O", 0.164, 0.7863, 0.5867], ["Ga", 0.8615, 0.1611, 0.6749], ["Si", 0.3625, 0.98, 0.353], ["O", 0.5429, 0.9827, 0.7752], ["O", 0.4661, 0.174, 0.5958], ["O", 0.2118, 0.8704, 0.8816], ["O", 0.8931, 0.2537, 0.6056], ["O", 0.0268, 0.697, 0.4877], ["H", 0.3738, 0.973, 0.2194], ["H", 0.7909, 0.2754, 0.288], ["H", 0.8601, 0.4597, 0.2502], ["H", 0.7767, 0.2152, 0.2312], ["H", 0.4267, 0.1699, 0.8899], ["H", 0.3762, 0.428, 0.8539], ["H", 0.3468, 0.5554, 0.8388], ["H", 0.9657, 0.5597, 0.8961]]}, "structure_after_r2scan": {"lattice_angstrom": [[11.0, 0.0, 0.0], [-5.5, 9.526, 0.0], [0.0, 0.0, 24.878]], "sites_fractional": [["Mo", 0.1753, 0.6686, 0.0434], ["S", 0.8412, 0.335, 0.9811], ["S", 0.8423, 0.3358, 0.1069], ["Mo", 0.3408, 0.0014, 0.0438], ["S", 0.0073, 0.6686, 0.9814], ["S", 0.0087, 0.669, 0.1065], ["Mo", 0.1747, 0.1691, 0.0428], ["S", 0.8409, 0.8355, 0.981], ["S", 0.8413, 0.8353, 0.1069], ["Mo", 0.3414, 0.5017, 0.0437], ["S", 0.0072, 0.1688, 0.9806], ["S", 0.0094, 0.1698, 0.1065], ["Mo", 0.5083, 0.835, 0.0439], ["S", 0.1752, 0.502, 0.9805], ["S", 0.1751, 0.5025, 0.1062], ["Mo", 0.5084, 0.335, 0.0432], ["S", 0.1738, 0.0014, 0.9815], ["S", 0.1737, 0.0034, 0.1058], ["Mo", 0.6748, 0.6685, 0.0439], ["S", 0.342, 0.3365, 0.9803], ["S", 0.342, 0.3341, 0.1055], ["Mo", 0.8417, 0.0021, 0.0439], ["S", 0.5084, 0.6687, 0.981], ["S", 0.5076, 0.6676, 0.1068], ["Mo", 0.6755, 0.1685, 0.0443], ["S", 0.3425, 0.8355, 0.981], ["S", 0.3414, 0.8348, 0.1063], ["Mo", 0.8411, 0.5016, 0.0439], ["S", 0.5099, 0.1677, 0.9817], ["S", 0.5076, 0.1684, 0.1066], ["Mo", 0.0074, 0.8357, 0.0438], ["S", 0.6754, 0.5025, 0.9808], ["S", 0.6742, 0.501, 0.1065], ["Mo", 0.0085, 0.336, 0.0436], ["S", 0.6751, 0.0019, 0.9813], ["S", 0.6751, 0.0016, 0.107], ["O", 0.4996, 0.3757, 0.7715], ["Ga", 0.5978, 0.6202, 0.5943], ["Ga", 0.8536, 0.4773, 0.382], ["O", 0.7099, 0.9411, 0.6867], ["O", 0.5733, 0.2978, 0.4592], ["O", 0.8931, 0.348, 0.3539], ["O", 0.2312, 0.4548, 0.5791], ["Ga", 0.3398, 0.7091, 0.327], ["Ga", 0.3155, 0.4213, 0.3847], ["Ga", 0.3305, 0.9711, 0.6031], ["Si", 0.8041, 0.2026, 0.5481], ["O", 0.6956, 0.8192, 0.5882], ["Ga", 0.842, 0.4705, 0.5137], ["O", 0.4856, 0.963, 0.6367], ["O", 0.9124, 0.8609, 0.7687], ["O", 0.0193, 0.2556, 0.2777], ["Ga", 0.3341, 0.1963, 0.753], ["Ga", 0.4393, 0.9826, 0.7099], ["O", 0.9826, 0.8931, 0.5429], ["O", 0.913, 0.2286, 0.5007], ["O", 0.4816, 0.5558, 0.5337], ["O", 0.9578, 0.0102, 0.6525], ["O", 0.7755, 0.9674, 0.2792], ["O", 0.311, 0.2177, 0.6802], ["Ga", 0.2014, 0.0831, 0.3901], ["Ga", 0.8881, 0.7503, 0.491], ["O", 0.6766, 0.4317, 0.3562], ["O", 0.0803, 0.2874, 0.6726], ["Ga", 0.9344, 0.2866, 0.4283], ["Ga", 0.6333, 0.0207, 0.3895], ["O", 0.3499, 0.2676, 0.3926], ["Ga", 0.4593, 0.8023, 0.7896], ["O", 0.3061, 0.073, 0.3185], ["O", 0.4827, 0.7033, 0.2851], ["O", 0.1552, 0.5687, 0.2992], ["O", 0.7505, 0.2678, 0.257], ["Si", 0.1113, 0.6689, 0.5473], ["Ga", 0.4323, 0.5271, 0.2552], ["O", 0.5124, 0.7842, 0.4947], ["Ga", 0.5441, 0.457, 0.4794], ["Ga", 0.5051, 0.5462, 0.761], ["O", 0.0153, 0.0103, 0.3552], ["O", 0.5813, 0.7345, 0.7862], ["O", 0.3001, 0.4054, 0.3092], ["O", 0.982, 0.658, 0.3652], ["O", 0.2662, 0.0333, 0.7892], ["O", 0.8846, 0.425, 0.4482], ["Ga", 0.9527, 0.7212, 0.7613], ["O", 0.449, 0.8828, 0.3684], ["Ga", 0.9179, 0.4402, 0.8028], ["O", 0.4472, 0.6941, 0.6178], ["O", 0.2423, 0.6755, 0.5169], ["O", 0.1513, 0.1975, 0.764], ["O", 0.3773, 0.7803, 0.7209], ["O", 0.6844, 0.4013, 0.6798], ["O", 0.1136, 0.0995, 0.2459], ["O", 0.826, 0.026, 0.7881], ["Si", 0.6521, 0.9434, 0.4987], ["Ga", 0.0014, 0.0454, 0.8002], ["Ga", 0.1512, 0.3597, 0.7434], ["O", 0.7355, 0.2808, 0.8064], ["O", 0.3865, 0.3007, 0.5118], ["Ga", 0.7125, 0.535, 0.2902], ["O", 0.5329, 0.1202, 0.3619], ["O", 0.6805, 0.0317, 0.5571], ["O", 0.9981, 0.5092, 0.5704], ["O", 0.0986, 0.0839, 0.4542], ["O", 0.9606, 0.7127, 0.6857], ["Ga", 0.734, 0.125, 0.7741], ["O", 0.0807, 0.0313, 0.8607], ["O", 0.2657, 0.9617, 0.4068], ["O", 0.7842, 0.6584, 0.6053], ["Si", 0.222, 0.0205, 0.8528], ["O", 0.1198, 0.7249, 0.7654], ["Ga", 0.3673, 0.6364, 0.5452], ["Ga", 0.069, 0.6791, 0.2969], ["O", 0.8252, 0.5313, 0.7737], ["O", 0.1158, 0.3445, 0.3957], ["Ga", 0.8772, 0.8615, 0.6035], ["O", 0.2962, 0.4369, 0.2046], ["O", 0.297, 0.0112, 0.528], ["O", 0.7858, 0.9268, 0.4863], ["O", 0.4854, 0.4362, 0.6209], ["O", 0.0556, 0.4069, 0.7871], ["O", 0.3691, 0.4861, 0.8284], ["O", 0.3365, 0.6092, 0.3883], ["O", 0.8928, 0.8144, 0.424], ["Ga", 0.1516, 0.055, 0.5208], ["O", 0.3373, 0.4973, 0.7222], ["Ga", 0.7748, 0.5885, 0.673], ["Ga", 0.1409, 0.1579, 0.6512], ["O", 0.7269, 0.2956, 0.5448], ["O", 0.4972, 0.5321, 0.4236], ["Ga", 0.1943, 0.9882, 0.2594], ["O", 0.8794, 0.5439, 0.2657], ["Ga", 0.5981, 0.8903, 0.6249], ["Ga", 0.905, 0.9948, 0.4273], ["Ga", 0.065, 0.4133, 0.6153], ["Ga", 0.5039, 0.7059, 0.4247], ["O", 0.7606, 0.7079, 0.3206], ["O", 0.6511, 0.8426, 0.3855], ["Ga", 0.6645, 0.8045, 0.3127], ["Ga", 0.1416, 0.7401, 0.6809], ["O", 0.6172, 0.0425, 0.4619], ["O", 0.6683, 0.6516, 0.7109], ["O", 0.0135, 0.5639, 0.8608], ["Ga", 0.9391, 0.8018, 0.3519], ["Ga", 0.1813, 0.7242, 0.836], ["O", 0.8377, 0.1072, 0.3952], ["Ga", 0.741, 0.8421, 0.7436], ["O", 0.3327, 0.703, 0.8399], ["Ga", 0.068, 0.3924, 0.3289], ["O", 0.0343, 0.8274, 0.2839], ["O", 0.7351, 0.5643, 0.5009], ["Ga", 0.5009, 0.285, 0.6528], ["O", 0.4994, 0.1759, 0.7192], ["Ga", 0.6535, 0.3462, 0.7537], ["O", 0.3484, 0.1601, 0.8825], ["O", 0.2803, 0.9634, 0.2028], ["O", 0.262, 0.9354, 0.6777], ["O", 0.145, 0.5694, 0.6664], ["Ga", 0.523, 0.2727, 0.3859], ["Ga", 0.9587, 0.0667, 0.2911], ["O", 0.5743, 0.4945, 0.2453], ["Ga", 0.1901, 0.2925, 0.247], ["Ga", 0.3322, 0.6282, 0.678], ["Ga", 0.3338, 0.3634, 0.5707], ["O", 0.2688, 0.8295, 0.3084], ["Ga", 0.4701, 0.1862, 0.5189], ["O", 0.8097, 0.2194, 0.7125], ["O", 0.1798, 0.1763, 0.579], ["O", 0.1687, 0.7803, 0.5974], ["Ga", 0.87, 0.1298, 0.6697], ["Si", 0.3594, 0.9707, 0.3532], ["O", 0.5441, 0.992, 0.7753], ["O", 0.4663, 0.1702, 0.5951], ["O", 0.1976, 0.8711, 0.8739], ["O", 0.894, 0.2337, 0.6046], ["O", 0.0018, 0.6734, 0.5046], ["H", 0.3523, 0.9453, 0.2157], ["H", 0.7839, 0.2647, 0.2931], ["H", 0.8547, 0.4488, 0.2531], ["H", 0.7626, 0.1996, 0.2369], ["H", 0.4359, 0.162, 0.8886], ["H", 0.3793, 0.436, 0.8584], ["H", 0.3461, 0.5588, 0.8414], ["H", 0.97, 0.582, 0.8914]]}, "definitions": "The barrier for holes is the channel's valence edge less the insulator's, and that for electrons is the insulator's conduction edge less the channel's. By our own rule, the glass's valence edge passes over one filled level for every 20 anions, which in oxides usually puts it 0.2 to 0.7 eV under the highest, and with nitrogen can put it further. Its conduction edge passes over up to as many empty levels that are spread over fewer than ten atoms.", "run_times": ["r²SCAN and HSE06 on the channel in our DFT code, 2 runs (3 to 12 atoms): 8 to 30 s each on 16 vCPUs (AMD EPYC, Intel Xeon).", "melt, quench and vibrations of the glass with PET-MAD, 6 runs (125 atoms): 2,671 to 3,158 s each on 4 vCPUs (AMD EPYC).", "r²SCAN relaxation of the glass in our DFT code, 6 runs (125 atoms): 157 to 601 s each on 16 vCPUs (AMD EPYC, Intel Xeon).", "levels of the glass in our DFT code, once with HSE06 and twice with dielectric-dependent PBE0, 6 runs (125 atoms): 372 to 672 s each on 16 vCPUs (AMD EPYC).", "melt and quench of the film with PET-MAD, 16 runs (147 atoms): 2,360 to 4,564 s each on 4 vCPUs (AMD EPYC).", "relaxation of the sheet on the film with PET-MAD and D3, 16 runs (183 atoms): 611 to 953 s each on 4 vCPUs (AMD EPYC).", "r²SCAN+rVV10 relaxation of the stack in our DFT code, 16 runs (183 atoms): 59 to 314 s each on 16 vCPUs (AMD EPYC)."]}